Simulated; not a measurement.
{"formula": "Sr3CaHf4O12", "space_group": "Pm", "property": "Bader charges", "method": {"name": "r²SCAN, with Bader's analysis of the density", "program": "our DFT code", "known_error": "In our tests on over 100 crystals, our DFT code's and VASP's mean charges of an element differed by 0.01 e in the median, and by about 0.3 e at most, in perchlorates, where our DFT code's match a calculation with all the electrons."}, "notes": ["A Bader charge is not an oxidation state: in a salt it's usually smaller, and in an alloy it also counts how the atoms share the space.", "Our own script averages the atoms' charges, and gives any maximum of the density on a bond between two like atoms of a non-metal or metalloid to those atoms.", "The values leave out spin–orbit coupling.", "The remaining notes are on the crystal's structure and ground state.", "The gap in r²SCAN is typically 20 to 30% too narrow, by our tests."], "structure": {"cell": {"a": 5.718, "b": 8.121, "c": 5.782, "beta": 90.16}, "sites": [["Sr", "1a", 0, 0, 0], ["Sr", "1a", 0.4846, 0, 0.507], ["Sr", "1b", 0.4981, 0.5, 0.4436], ["Ca", "1b", 0.9856, 0.5, 0.9306], ["Hf", "2c", 0.4928, 0.2525, 0.9738], ["Hf", "2c", 0.9938, 0.2519, 0.4712], ["O", "1a", 0.5635, 0, 0.9655], ["O", "1a", 0.9202, 0, 0.4485], ["O", "1b", 0.0655, 0.5, 0.5124], ["O", "1b", 0.3994, 0.5, 0.9856], ["O", "2c", 0.2092, 0.2093, 0.757], ["O", "2c", 0.2846, 0.2158, 0.2631], ["O", "2c", 0.7085, 0.2872, 0.6882], ["O", "2c", 0.7877, 0.3009, 0.1794]], "relaxed_in": "r²SCAN", "starting_structure": "a calculated one from the Materials Project"}, "values": {"mean_charges_e": {"Sr": 1.61, "Ca": 1.62, "Hf": 2.68, "O": -1.43}, "mean_basin_volumes_Å3": {"Sr": 16.0, "Ca": 12.4, "Hf": 9.8, "O": 14.1}}, "ground_state": {"method": "r²SCAN", "program": "our DFT code", "energy_above_hull_meV_per_atom": 8, "magnetic_order": "none"}, "run_times": {"this_property": ["Our DFT code, r²SCAN single point with Bader charges (20 atoms, 150 k-points): 22 s on 16 vCPUs (AMD EPYC)."]}}